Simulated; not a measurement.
{"formula": "Y2MnCoSi2", "space_group": "P-4m2", "property": "magnetocrystalline anisotropy and orbital moments", "method": {"name": "r²SCAN with spin–orbit coupling, in the projected form, by second variation, summed by tetrahedra", "program": "dft", "known_error": "On 20 ferromagnetic metals in our tests, given their measured structures and orders, it had the measured easy direction for 16 and the anisotropy constant within a factor of two for 10, but another order can reverse its sign. r²SCAN has no unique form for spins that can tilt. On 60 random magnets with small cells, in the DFT code but with smearing, older PAW data and coarser k-meshes, the spin–orbit part in its multicollinear form, which we trust less, differed from the projected form's by a median of 21%, and had the other sign for 6. In the projected form, second variation came within 10% of self-consistent runs for 56 of the 58 of those that had both."}, "notes": ["These values belong to the calculated collinear order, which may well not be the real one, and another order would have others.", "In the calculated order, spins are opposed in all of the Co–Mn pairs at 2.81 Å and in none of the Co–Co pairs at 3.98 Å. The real crystal's pattern can be another.", "The anisotropy field is 2K/M, the magnetic hardness is √(K/μ₀M²), and the bound on the energy product is for a coercivity as large as that field.", "The anisotropy is for 0 K, and includes the dipolar energy. We haven't tested the orbital moments against measurements.", "The remaining notes are on the crystal's structure and ground state.", "r²SCAN puts the magnetic metals Cr, Fe and Co too low in energy beside many of their compounds, so one that has been made can seem unstable, most of all where that element is among its competing phases.", "r²SCAN can give a metal moments that are too large, or that the real one lacks, and can choose the wrong order."], "structure": {"cell": {"a": 3.978, "c": 6.967}, "sites": [["Y", "2g", 0, 0.5, 0.3298], ["Mn", "1a", 0, 0, 0], ["Co", "1b", 0.5, 0.5, 0], ["Si", "2g", 0, 0.5, 0.7962]], "relaxed_in": "r²SCAN", "starting_structure": "a calculated one from the Open Quantum Materials Database"}, "values": {"anisotropy_constant_MJ_per_m3": 0.42, "anisotropy_energy_meV_per_magnetic_atom": 0.14, "easy_axis": "c", "direction_is_clear_of_the_k_point_error": true, "anisotropy_field_T": 3.9, "magnetic_hardness_parameter": 2.7, "bound_on_the_energy_product_kJ_per_m3": 14, "spin_magnetisation_T": 0.27, "orbital_moments_μB": {"spins along c": {"Y": -0.006, "Mn": 0.011, "Co": 0.058}, "spins along a": {"Y": -0.005, "Mn": 0.019, "Co": 0.043}}}, "ground_state": {"method": "r²SCAN", "program": "dft", "energy_above_hull_meV_per_atom": 35, "magnetic_order": "ferrimagnetic"}, "notes_on_the_results": {"notes": ["Spin–orbit coupling is added to the collinear state by second variation. In r²SCAN the spin moments within atomic spheres are Y 0.04, Mn 3.30, Co −1.11, Si −0.05 μB. The magnetic atoms are taken to be those of Mn and Co.", "The easy axis is c. Spins at right angles to it, along a, cost 0.144 meV per magnetic atom more, so K = 0.42 MJ/m³, to within about 0.05 from the k-points and how they are summed.", "In meV per magnetic atom, the energy along a less that along c is made of +0.131 from spin–orbit coupling in second variation with smearing, +0.000 from removing the smearing and +0.013 from the dipolar fields between the atoms (without a sample's shape). Half the change in each element's spin–orbit energy is Y +0.011, Mn +0.030, Co +0.088, Si +0.000. That splits what two elements cause together equally between them, and would add up to the first part if second order were exact.", "Orbital moments are means over a site's atoms, projected on orthogonalised (Löwdin) atomic orbitals, in second variation, and positive where parallel to the atom's spin.", "The dipolar part is summed over the spin density of the run without spin–orbit coupling. It leaves out each atom's field on itself, taking an atom to be all the points that lie nearest to it.", "In its projected form, r²SCAN sees the spin density only along the direction that is being tested, so a tilt of the spins away from that direction has no exchange field.", "The finest k-mesh has 3,456 points. The directions' energies are summed on it by tetrahedra, which have no smearing but converge more slowly with the k-mesh. The density, the spin and orbital moments and the elements' shares have a Gaussian smearing of 0.1 eV. The PAW data and the cutoff, of 561 eV, are the defaults of the DFT code."]}, "run_times": {"this_property": ["r²SCAN single point (6 atoms, 432 k-points, spin-polarised): 23 s on 4 vCPUs (Intel Xeon).", "NumPy and SciPy, dipolar sum over the spin density: 2 s on 4 vCPUs (Intel Xeon).", "r²SCAN single point with force-theorem magnetic anisotropy, continued from the converged state (6 atoms, 432 k-points, 3,456-point k-mesh for the non-self-consistent bands, spin-polarised): 2.2 min on 4 vCPUs (Intel Xeon).", "Together these used 10 vCPU-minutes."]}}